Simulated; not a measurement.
{"formula": "La2Zn2O5", "space_group": "Pnma", "property": "point defect", "of": {"defect": "interstitial H"}, "method": {"name": "HSE06 supercell at one k-point, with the atoms held where r²SCAN left them after a search in PBEsol, and corrected for its size", "program": "VASP 6.6.1, with our DFT code for the band gap and the permittivities, and pydefect 0.10.1 for the correction", "known_error": "Hydrogen's levels were 0.09 eV from measured ones on average in eight semiconductors, though in wide gaps it came out deep where a shallow state is also seen."}, "notes": ["Charges from +1 to −1 were calculated, in a supercell of 144 atoms whose images lie 11.4 Å apart. There, at one mean-value k-point, away from Γ, VASP relaxed twelve defect structures with PBEsol, and then, with r²SCAN, the best at each charge that the defect held. A relaxation stops, often at its first step in the second functional, once it is predicted to gain under 4 meV more in the first or 8 meV in the second, and that gain is counted. One that runs out of steps may have up to 50 meV left. The size correction (after Kumagai and Oba) uses a static permittivity of 23 to 27 by axis.", "Only its likeliest places were calculated, so a lower one may have been missed. Only the nearest neighbours are listed, so longer bonds may be left out.", "The remaining notes are on the crystal's structure and ground state.", "The gap of an oxide of Zn, Cd, In or tetravalent Sn in r²SCAN is often half the real one."], "caution": "Some of these results are doubtful; see the notes after them.", "values": {"host_band_gap_eV": 3.4, "stable_charges": [1, -1], "transition_levels": [{"charges": "+1/-1", "above_valence_band_eV": 1.97, "below_conduction_band_eV": 1.43}]}, "structure": {"cell": {"a": 5.545, "b": 15.868, "c": 5.682}, "sites": [["La", "8d", 0.0288, 0.1133, 0.4882], ["Zn", "4a", 0, 0, 0], ["Zn", "4c", 0.0439, 0.25, 0.9487], ["O", "4c", 0.399, 0.25, 0.8775], ["O", "8d", 0.0353, 0.6415, 0.9189], ["O", "8d", 0.2143, 0.5174, 0.2878]], "relaxed_in": "r²SCAN", "starting_structure": "a calculated one from the Alexandria database"}, "ground_state": {"method": "r²SCAN", "program": "our DFT code", "energy_above_hull_meV_per_atom": 52, "magnetic_order": "none"}, "notes_on_the_results": {"notes": ["VASP then ran HSE06 on two of the defect's structures and on the perfect cell, with the atoms held. Those are the states that were stable in r²SCAN or might become so, and the hybrid hasn't tested any other charge. The valence-band top is the perfect cell's highest level, moved by r²SCAN's step from its k-point to the true top, and the gap of 3.4 eV is HSE06's by our DFT code.", "As the Fermi level rises through the gap, the defect's charge goes from +1 to −1. (+1/−1) lies 1.97 eV above the valence-band top and 1.43 eV below the conduction-band bottom. It takes more than one electron at once (negative U), and there the charge 0 lies 1.42 eV higher by a hydrogen-like estimate.", "Counting from the valence-band top, the study from r²SCAN's energies, in the same gap, has (+1/−1) at 1.86 eV.", "At a charge of +1, it has 1 O at 0.98 Å. At a charge of −1, it has 2 Zn at 1.85 to 2.28 Å and 2 La at 2.44 Å.", "HSE06 often makes so wide a gap too narrow, by a few tenths of an eV or, in the widest, by over 2 eV, so levels may lie further from one edge or both than is given, and one just inside the true gap may be missed."]}, "run_times": {"this_property": ["Our DFT code, r²SCAN single point (36 atoms, 18 k-points): 64 s on 4 vCPUs (AMD EPYC 7R43).", "Our DFT code, HSE06 single point (36 atoms, 18 k-points): 6.5 min on 16 vCPUs (AMD EPYC).", "Our DFT code, r²SCAN single point with band energies (36 atoms, 36 k-points, bands at 4 k-points): 33 s on 4 vCPUs (Intel Xeon 6975P-C).", "Our DFT code, r²SCAN DFPT Γ-point phonons, permittivity and Born charges with their ground state (36 atoms, 32 k-points, further k-points of its own for the field's response): 10 s on one H100 GPU.", "pydefect, finite-size charge corrections, 15 runs: 2 to 5 s each on 4 vCPUs, summing to 49 s.", "Its runs, timed or not, include those on the perfect crystal, and the semilocal search for the defect's structures."]}}